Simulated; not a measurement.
{"material": "amorphous Si₇₈Al₂₂ oxynitride with 21% N", "nominal_atomic_percent": {"Al": 8.12, "N": 13.25, "O": 49.85, "Si": 28.78}, "how_its_cells_were_made": "The learned potential PET-MAD-S 1.6 cooled 6 melts of about 101 atoms (starting temperature 3800 to 4400 K) at 83 to 96 K/ps, with its pressure corrected to DFT's, to 45% of their starting temperature, and then to 300 K in a few ps. VASP, in r²SCAN+rVV10 without spin, then relaxed each glass's atoms and volume at 0 K. Springs kept the hot anions from pairing. So fast a quench leaves more disorder than a real glass has, and the composition may really crystallise or unmix.", "cell": "Number 3 of 6. One cell's values scatter about the glass's.", "atoms_in_the_cell": {"Al": 8, "N": 14, "O": 51, "Si": 30}, "structure": {"method": "A learned potential's quench, last relaxed in r²SCAN+rVV10 by our DFT code.", "cubic_cell_side_angstrom": 11.18, "positions_angstrom": {"Al": [[10.82, 9.35, 10.3], [7.52, 2.46, 10.66], [10.94, 0.04, 1.32], [6.47, 5.69, 10.63], [1.48, 3.18, 0.73], [8.05, 11.06, 5.48], [0.64, 4.1, 4.75], [0.85, 5.34, 9.93]], "N": [[8.14, 9.19, 5.82], [5.57, 10.79, 9.0], [6.54, 2.31, 9.11], [0.17, 6.51, 8.61], [7.49, 9.57, 10.99], [6.85, 1.08, 6.59], [6.37, 5.1, 8.94], [0.61, 4.79, 0.48], [7.09, 5.39, 2.83], [0.31, 7.14, 2.07], [2.06, 8.58, 3.04], [9.07, 4.58, 7.88], [8.69, 2.82, 5.28], [10.34, 2.05, 7.5]], "O": [[1.91, 2.46, 7.81], [7.95, 11.15, 8.79], [0.12, 4.95, 6.21], [10.73, 9.21, 8.65], [2.69, 10.02, 5.34], [8.67, 7.01, 4.36], [6.23, 7.9, 3.62], [3.77, 7.63, 4.7], [5.7, 8.15, 6.29], [9.87, 8.33, 0.05], [3.16, 10.11, 7.96], [9.71, 0.34, 5.55], [10.71, 8.56, 4.44], [9.35, 5.38, 1.48], [2.85, 5.91, 2.49], [11.11, 10.1, 2.56], [7.01, 1.12, 0.45], [5.65, 5.75, 5.01], [3.05, 11.16, 10.35], [11.15, 4.66, 3.21], [9.15, 2.67, 10.06], [0.85, 1.42, 0.82], [7.76, 6.81, 10.71], [7.19, 4.14, 0.34], [0.15, 2.43, 4.96], [2.41, 4.8, 9.37], [11.15, 4.06, 8.91], [4.95, 8.51, 1.35], [4.96, 6.36, 11.1], [4.63, 4.2, 3.08], [4.2, 3.28, 8.38], [7.66, 0.76, 3.9], [0.59, 0.84, 9.35], [6.49, 3.15, 4.42], [1.07, 0.11, 6.89], [2.37, 4.27, 4.53], [8.08, 7.88, 1.89], [2.31, 2.44, 10.4], [7.59, 6.61, 6.92], [10.06, 7.52, 6.65], [8.34, 3.0, 2.39], [2.53, 3.26, 2.05], [2.63, 7.55, 0.5], [0.69, 10.41, 11.15], [4.22, 8.77, 10.01], [6.57, 3.88, 6.91], [1.32, 8.54, 6.95], [7.19, 8.61, 8.46], [6.79, 10.27, 2.2], [4.52, 9.84, 3.55], [9.23, 0.05, 1.09]], "Si": [[10.98, 5.47, 1.84], [8.31, 8.1, 0.26], [7.66, 10.92, 0.92], [5.29, 7.32, 5.0], [2.04, 7.2, 1.99], [7.55, 5.24, 7.74], [6.62, 0.83, 8.29], [1.6, 0.71, 10.61], [7.03, 9.92, 9.4], [4.2, 7.75, 0.1], [10.72, 5.23, 7.65], [7.22, 8.21, 6.91], [3.98, 10.24, 9.34], [8.06, 4.48, 1.72], [9.43, 8.15, 5.29], [10.09, 1.88, 5.79], [2.68, 3.29, 8.97], [5.92, 4.65, 3.83], [7.15, 2.63, 6.0], [0.02, 7.95, 7.75], [3.19, 9.08, 4.15], [7.99, 2.3, 3.79], [5.64, 9.25, 2.57], [0.7, 1.36, 7.84], [2.03, 9.99, 6.81], [3.0, 4.39, 3.07], [5.74, 3.61, 8.49], [7.65, 6.99, 3.13], [0.32, 8.63, 3.03], [9.77, 3.16, 8.68]]}}, "density": {"method": "The volume that VASP's r²SCAN+rVV10 gave after the learned potential's quench.", "known_error": "It was 4% from the measured density (root mean square) in 45 oxide glasses and dense films.", "g_per_cm3": 2.46}, "thermal_conductivity": {"method": "Calculated by the harmonic theory of Allen and Feldman, in r²SCAN+rVV10 without spin, by our plane-wave PAW DFT code. That relaxed the cell's atoms again at its volume, to 0.003 eV/Å, and found its force constants by perturbation theory, at 500 eV and Γ. They were interpolated to 4×4×4 wavevectors, with the long-ranged forces of the Born charges. A mode's diffusivity sums its couplings to the others by the heat flux, and we gave that sum's delta function a Gaussian's standard deviation of 1.5 meV, which is four spacings of the lower half of the modes. The modes have Bose–Einstein statistics, and the structure is frozen at every temperature. Anharmonicity, the long free paths of sound waves, any electrons' heat and a film's interfaces are left out.", "known_error": "It usually reads low, and it failed its check on films. For about 55 bulk oxide glasses at room temperature, it gave a median 0.8 of the measured value, and 0.65 to 1.1 for eight in ten. About a quarter of those were measured as diffusivities, which we multiplied by our own heat capacities. For 19 oxide and nitride films the median was 0.8 too, but that range was 0.5 to 1.6, and it predicted the changes between one laboratory's films no better than assuming none. In–Zn and In–Ga–Zn oxides read 0.45 to 0.75, and no oxide of Hf or Zr could be checked. Other temperatures are nearly unchecked, and the cold values can be much lower still, as Si₃N₄'s was at 100 K.", "at_300_k_w_per_m_k": 0.972, "along_x_y_and_z_at_300_k_w_per_m_k": [0.965, 0.976, 0.974], "by_temperature_w_per_m_k": {"100 K": 0.434, "150 K": 0.639, "200 K": 0.786, "250 K": 0.892, "300 K": 0.972, "400 K": 1.08, "500 K": 1.15, "600 K": 1.19}}, "dielectric_response": {"method": "Perturbation theory in r²SCAN+rVV10 by our DFT code, on a shifted 2×2×2 mesh, with the ions' part from the harmonic modes at Γ. One soft mode can dominate that part in a cell.", "known_error": "These weren't themselves checked against measurements. In 356 oxide cells both constants were a median 2% above those of a method in VASP, whose static constant erred by about 25% against measured oxides. That one was 1.6 to 1.8 times too high for five of nine films with much La or Zr, and only 0.4 to 0.6 of the four highest measured constants, those of Nb₂O₅, SrTa₂O₆, LaLuO₃ and a bismuth borate.", "electronic_dielectric_constant": 2.55, "static_dielectric_constant": 5.12, "mean_born_charges_e": {"Al": 2.65, "N": -2.01, "O": -1.73, "Si": 3.16}}, "run_times": ["r²SCAN+rVV10 relaxation, perturbation theory with a field and Allen–Feldman sums in our DFT code (103 atoms): 426 s on 16 vCPUs (AMD EPYC)."]}